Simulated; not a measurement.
{"formula": "Rb3Bi2Cl6F3", "space_group": "P-3m1", "property": "refractive index and optical absorption", "method": {"name": "r²SCAN with spin–orbit coupling, by independent particles, with the shift that would give HSE06's gap without the coupling, and without excitons, local fields or phonons", "program": "dft", "known_error": "In our tests it missed 15 measured gaps of compounds of Tl, Pb or Bi by 0.4 eV on average, mostly too low, and eight refractive indices were 4% too high."}, "notes": ["Each transition is smeared by 0.1 eV, which limits how well an onset is placed.", "The remaining notes are on the crystal's structure and ground state.", "Without spin–orbit coupling, the gap in r²SCAN+rVV10 of a compound of Pb, Bi or Po can be far wider than the real one, as it is in PbTe and Bi₂Te₃.", "With spin–orbit coupling a gap in r²SCAN+rVV10 is usually too narrow, so it needn't be nearer the real one than the gap without."], "values": {"refractive_index_at_long_wavelengths": 1.82, "electronic_permittivity": 3.32, "refractive_index_at_589_nm": 1.88, "refractive_index_at_589_nm_by_polarisation": {"across c": 1.89, "along c": 1.87}, "birefringence_at_long_wavelengths": 0.02, "birefringence_at_589_nm": 0.024, "abbe_number": 16, "onset_of_direct_absorption_at_1_per_μm_eV": 3.38, "onset_above_band_gap_eV": 0.05, "onset_of_direct_absorption_at_10_per_μm_eV": 3.74, "direct_absorption_at_589_nm_per_μm": 0, "efficiency_of_an_ideal_solar_cell_0.5_μm_thick_by_direct_absorption_percent": 1.7}, "structure": {"cell": {"a": 7.141, "c": 8.57}, "sites": [["Rb", "1a", 0, 0, 0], ["Rb", "2d", "1/3", "2/3", 0.3636], ["Bi", "2d", "1/3", "2/3", 0.8637], ["Cl", "6i", 0.1648, 0.8352, 0.6822], ["F", "3e", 0.5, 0, 0]], "relaxed_in": "r²SCAN+rVV10", "starting_structure": "a calculated one, made by putting other elements into a structure from the Materials Project or the Crystallography Open Database and relaxing it with the learned potential PET-OMat"}, "ground_state": {"method": "r²SCAN+rVV10", "program": "dft", "energy_above_hull_meV_per_atom": 70, "magnetic_order": "none"}, "notes_on_the_results": {"notes": ["Every transition is moved up by 0.60 eV, which without the coupling would make the least direct gap 4.15 eV, as in HSE06. The coupling narrows r²SCAN's least direct gap by 0.77 eV, to 2.78 eV, which the shift makes 3.38 eV. It narrows r²SCAN's band gap by 0.82 eV, and the same change turns the 4.15 eV in HSE06 into 3.33 eV.", "All polarisations reach 1 per μm together, at 3.38 eV.", "Up to 10 eV, the mean ε₂, smoothed by 0.1 eV, has peaks of 2.0 at 4.8 eV, 3.2 at 5.9 eV and 2.6 at 7.5 eV.", "Without the coupling, by the same functional and shift, absorption would reach 1 per μm at 4.20 eV, which is 0.05 eV above its band gap of 4.15 eV; the spread between polarisations would be 0.59 eV; the index at 589 nm would be 1.83; the Abbe number would be 24.3; a film's efficiency would be 0.0%."]}, "run_times": {"this_property": ["r²SCAN single point, 2 runs (14 atoms): 7 s (36 k-points) and 13 s (135 k-points) on 4 vCPUs (Intel Xeon).", "r²SCAN single point with band energies, 2 runs (14 atoms, 36 k-points): 8 s (bands at 3 k-points) and 12 s (bands at 24 k-points) on 4 vCPUs (Intel Xeon).", "HSE06 single point with band energies (14 atoms, 18 k-points, bands at 2 k-points): 10 s on 16 vCPUs (AMD EPYC).", "r²SCAN+SOC single point with band energies (14 atoms, 36 k-points, with a search for the band edges over many further k-points): 12 s on 16 vCPUs (Intel Xeon).", "r²SCAN+SOC single point with independent-particle optics (14 atoms, 36 k-points, 2,304-point k-mesh for the optics, 256 bands): 9.2 min on 16 vCPUs (Intel Xeon).", "r²SCAN single point with independent-particle optics (14 atoms, 36 k-points, 2,304-point k-mesh for the optics, 128 bands): 35 s on 16 vCPUs (AMD EPYC).", "r²SCAN single point with independent-particle optics (14 atoms, 4×4×4 k-mesh, 128 bands, k·p interpolation between the k-points): 56 s on 4 vCPUs (Intel Xeon).", "Together these used 2.8 vCPU-hours."]}}